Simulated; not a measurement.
{"formula": "HfO2", "space_group": "Fm-3m", "property": "shifts of the vibrations at Γ with pressure", "method": {"name": "harmonic modes at Γ, from force constants by perturbation theory in r²SCAN, in cells with 2% less and more volume, with the shape and atoms relaxed", "program": "The DFT code, with our own scripts for the modes and their slopes", "known_error": "In our tests on 14 insulators without moments, half of 62 measured slopes, all under 10 cm⁻¹ per GPa, were met within 0.4, and nine in ten within 1.1."}, "notes": ["A Grüneisen parameter is −d ln ν/d ln V, and a slope is that times the frequency over the bulk modulus, both at zero pressure and 0 K.", "Polar modes are taken at their transverse frequencies.", "In our tests, two codes' Grüneisen parameters differed by up to 0.15 for lines above 170 cm⁻¹, and mostly by up to 0.4 for those from 90 to 150, and none under 90 was compared.", "The values leave out spin–orbit coupling.", "The remaining notes are on the crystal's structure and ground state.", "The gap in r²SCAN is typically 20 to 30% too narrow, by our tests."], "caution": "Some of these results are doubtful; see the notes after them.", "values": {"highest_mode_slope_cm-1_per_GPa": 3.2, "highest_mode_gruneisen_parameter": 1.47, "least_gruneisen_parameter_of_modes_from_50_cm-1": 1.47, "modes": [{"frequency_cm-1": 238, "symmetry": "T1u", "allowed_in": "infrared", "gruneisen_parameter": 4.32, "slope_cm-1_per_GPa": 3.8, "kinetic_energy_and_motion": "O 85%, Hf 15%"}, {"frequency_cm-1": 593, "symmetry": "T2g", "allowed_in": "Raman", "gruneisen_parameter": 1.47, "slope_cm-1_per_GPa": 3.2, "kinetic_energy_and_motion": "O 100%"}], "bulk_modulus_GPa": 271}, "measured": ["Measured on HfO2 (PbCl2 type, Pnma): bulk modulus 340 GPa."], "structure": {"cell": {"a": 5.058}, "sites": [["Hf", "4a", 0, 0, 0], ["O", "8c", 0.25, 0.25, 0.25]], "relaxed_in": "r²SCAN", "starting_structure": "a calculated one from the Materials Project"}, "ground_state": {"method": "r²SCAN", "program": "dft", "energy_above_hull_meV_per_atom": 81, "magnetic_order": "none"}, "notes_on_the_results": {"notes": ["Its harmonic spectrum, by frozen waves, has a mode of 230i cm⁻¹ at X, so the crystal may distort at 0 K, and all of this is for the undistorted structure.", "The remaining notes are on the crystal's structure and ground state.", "The crystal lies 81 meV per atom above another structure of this formula, a measured one (COD 1528988) in space group P2_1/c."]}, "run_times": {"this_property": ["r²SCAN relaxation in a fixed cell, 3 runs (3 atoms, 11×11×11 k-mesh, 1 step): 3 to 4 s each on 4 vCPUs (AMD EPYC), summing to 11 s.", "r²SCAN DFPT Γ-point phonons with their ground state, 3 runs (3 atoms, 7×7×7 k-mesh): 7 to 8 s each on 4 vCPUs (AMD EPYC), summing to 23 s.", "Together these used 2.3 vCPU-minutes."]}}